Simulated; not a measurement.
{"formula": "V3RhAu", "space_group": "I4mm", "property": "magnetocrystalline anisotropy and orbital moments", "method": {"name": "r²SCAN with spin–orbit coupling, in the projected form, by second variation, summed by tetrahedra", "program": "dft", "known_error": "On 20 ferromagnetic metals in our tests, given their measured structures and orders, it had the measured easy direction for 16 and the anisotropy constant within a factor of two for 10, but another order can reverse its sign. r²SCAN has no unique form for spins that can tilt. On 60 random magnets with small cells, in the DFT code but with smearing, older PAW data and coarser k-meshes, the spin–orbit part in its multicollinear form, which we trust less, differed from the projected form's by a median of 21%, and had the other sign for 6. In the projected form, second variation came within 10% of self-consistent runs for 56 of the 58 of those that had both."}, "notes": ["With so heavy an element, second variation can be a third off a self-consistent result.", "The anisotropy is for 0 K, and includes the dipolar energy. We haven't tested the orbital moments against measurements."], "caution": "The crystal's structure or ground state is in some doubt; see the notes after the results.", "values": {"anisotropy_constant_MJ_per_m3": 0.21, "anisotropy_energy_meV_per_magnetic_atom": 0.094, "easy_axis": "[1 −1 0]", "hard_axis": "[110]", "direction_is_clear_of_the_k_point_error": false, "orbital_moments_μB": {"spins along [1 −1 0]": {"V1": -0.001, "V2": 0.004, "Rh": -0.004}, "spins along c": {"V1": -0.01, "V2": 0.001, "Rh": 0.0}}}, "structure": {"cell": {"a": 3.034, "c": 15.473}, "sites": [["V", "2a", 0, 0, 0], ["V", "2a", 0, 0, 0.1844], ["V", "2a", 0, 0, 0.5859], ["Rh", "2a", 0, 0, 0.7669], ["Au", "2a", 0, 0, 0.3926]], "relaxed_in": "r²SCAN", "starting_structure": "a calculated one from the Open Quantum Materials Database"}, "ground_state": {"method": "r²SCAN", "program": "dft", "energy_above_hull_meV_per_atom": 96, "magnetic_order": "antiferromagnetic", "kind_of_order_is_decided_in_this_method": false}, "notes_on_the_results": {"notes": ["In the calculated order, spins are opposed in all of the V1–V1 pairs at 3.03 Å and in none at 4.29 Å. An element's sites are numbered as they come in the structure. The real crystal's pattern can be another.", "Spin–orbit coupling is added to the collinear state by second variation. In r²SCAN the spin moments within atomic spheres are V1 ±0.81, V2 ±0.25 μB.", "The easiest direction comes out as [1 −1 0]. Spins along c cost 0.094 meV per magnetic atom more, and along [110], the hardest, 0.434. The barrier between the first two is K = 0.212 MJ/m³, to within about 0.158 from the k-points and how they are summed. K is too near its error, so which direction is easier isn't settled. The order has less symmetry than the crystal, and this is for the domain whose spins are reversed by the shortest step along [1 −1 1] and kept by that along [111].", "In meV per magnetic atom, the energy along c less that along [1 −1 0] is made of −0.044 from spin–orbit coupling in second variation with smearing, +0.140 from removing the smearing and −0.002 from the dipolar fields between the atoms (without a sample's shape). Half the change in each element's spin–orbit energy is V −0.004, Rh +0.051, Au −0.076. That splits what two elements cause together equally between them, and would add up to the first part if second order were exact. The shares leave out what removing the smearing adds, so they are at best a rough guide to which element causes the anisotropy.", "Orbital moments are means over a site's atoms, projected on orthogonalised (Löwdin) atomic orbitals, in second variation, and positive where parallel to the atom's spin.", "The dipolar part is summed over the spin density of the run without spin–orbit coupling. It leaves out each atom's field on itself, taking an atom to be all the points that lie nearest to it.", "In its projected form, r²SCAN sees the spin density only along the direction that is being tested, so a tilt of the spins away from that direction has no exchange field.", "The finest k-mesh has 7,776 points. The directions' energies are summed on it by tetrahedra, which have no smearing but converge more slowly with the k-mesh. The density, the spin and orbital moments and the elements' shares have a Gaussian smearing of 0.1 eV. The PAW data and the cutoff, of 495 eV, are the defaults of the DFT code.", "The remaining notes are on the crystal's structure and ground state.", "The magnetic order is undecided, since the lowest states are too close to rank with confidence. DFT often gives a metal weak moments that the real one lacks, so this one's may not be real."]}, "run_times": {"this_property": ["r²SCAN single point (10 atoms, 288 k-points, spin-polarised): 32 s on 8 vCPUs (Intel Xeon).", "NumPy and SciPy, dipolar sum over the spin density: 4 s on 8 vCPUs (Intel Xeon).", "r²SCAN single point with force-theorem magnetic anisotropy, continued from the converged state, 2 runs (10 atoms, 288 k-points, spin-polarised): 4.6 min (2,304-point k-mesh for the non-self-consistent bands) and 9.9 min (7,776-point k-mesh for the non-self-consistent bands) on 8 vCPUs (Intel Xeon).", "Together these used 2.0 vCPU-hours."]}}